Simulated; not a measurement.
{"formula": "CsBi3S5", "space_group": "Pnma", "property": "Bader charges", "method": {"name": "r²SCAN+rVV10, with Bader's analysis of the density", "program": "our DFT code", "known_error": "In our tests on over 100 crystals, our DFT code's and VASP's mean charges of an element differed by 0.01 e in the median, and by about 0.3 e at most, in perchlorates, where our DFT code's match a calculation with all the electrons."}, "notes": ["Sites are numbered by element in the order of the structure's list, and are given only where an element's atoms differ by 0.05 e or more.", "A Bader charge is not an oxidation state: in a salt it's usually smaller, and in an alloy it also counts how the atoms share the space.", "Our own script averages the atoms' charges, and gives any maximum of the density on a bond between two like atoms of a non-metal or metalloid to those atoms.", "The values leave out spin–orbit coupling.", "The remaining notes are on the crystal's structure and ground state.", "Without spin–orbit coupling, the gap in r²SCAN+rVV10 of a compound of Pb, Bi or Po can be far wider than the real one, as it is in PbTe and Bi₂Te₃.", "With spin–orbit coupling a gap in r²SCAN+rVV10 is usually too narrow, so it needn't be nearer the real one than the gap without."], "caution": "The crystal's structure or ground state is in some doubt; see the notes after the results.", "values": {"mean_charges_e": {"Cs": 0.82, "Bi": 1.35, "S": -0.98}, "charges_of_unlike_sites_e": {"Bi1": 1.35, "Bi2": 1.38, "Bi3": 1.33, "S1": -1.03, "S2": -0.97, "S3": -0.95, "S4": -1.0, "S5": -0.94}, "mean_basin_volumes_Å3": {"Cs": 38.1, "Bi": 22.4, "S": 30.7}}, "structure": {"cell": {"a": 12.115, "b": 4.069, "c": 21.077}, "sites": [["Cs", "4c", 0.0036, 0.25, 0.1093], ["Bi", "4c", 0.1291, 0.25, 0.6462], ["Bi", "4c", 0.1463, 0.25, 0.307], ["Bi", "4c", 0.3326, 0.25, 0.9742], ["S", "4c", 0.0114, 0.25, 0.418], ["S", "4c", 0.225, 0.25, 0.8664], ["S", "4c", 0.2487, 0.25, 0.1909], ["S", "4c", 0.2857, 0.25, 0.5266], ["S", "4c", 0.4884, 0.25, 0.7573]], "relaxed_in": "r²SCAN+rVV10", "starting_structure": "a measured one from the Crystallography Open Database"}, "ground_state": {"method": "r²SCAN+rVV10", "program": "our DFT code", "energy_above_hull_meV_per_atom": 0, "magnetic_order": "none"}, "notes_on_the_results": {"notes": ["The remaining notes are on the crystal's structure and ground state.", "The ground state's band edges weren't searched for again with spin–orbit coupling, so its gap with that may be too wide."]}, "run_times": {"this_property": ["Our DFT code, r²SCAN+rVV10 single point with Bader charges (36 atoms, 40 k-points): 55 s on 16 vCPUs (AMD EPYC)."]}}